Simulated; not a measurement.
{"formula": "Mn3Pd5", "space_group": "Cmmm", "property": "surface energy and work function", "of": {"face": "(2 2 1)", "termination": "Mn3Pd5, with Mn3Pd5 at 2.25 Å beneath it as cut"}, "method": {"name": "r²SCAN on a slab", "program": "dft", "known_error": "In our r²SCAN tests on four faces of Fe and Ni, work functions were 0.25 to 1.0 eV too low, and Fe's mean surface energy matched measurement; other magnets' are untested."}, "notes": ["The slab was started in the crystal's magnetic order, and no other was tried at the face.", "The surface stress is rough: in our test on one face of a metal, it went from 0.8 to 1.9 N/m with the mesh and the thickness.", "The moments are sizes, for each element's outermost atoms, however deep those lie. Each is within a sphere whose radius is about 0.4 of its atom's shortest bond, so a change in that bond at the face changes the value by that alone.", "The cut breaks 26.5 Mn–Pd (2.64 to 2.74 Å), 15.2 Pd–Pd (2.72 to 2.83 Å) and 3.8 Mn–Mn (2.92 Å) bonds per nm², for the two new faces together.", "The slab is bare and stoichiometric. A learned potential (PET-OMat) chose its cut and starting positions, from which r²SCAN relaxed it. A reconstruction may have been missed, and no other thickness was tried.", "The remaining notes are on the crystal's structure and ground state.", "r²SCAN can give a metal moments that are too large, or that the real one lacks, and can choose the wrong order.", "r²SCAN's large moments on Mn made several metals' volumes over 5% too large in our tests."], "structure": {"cell": {"a": 7.435, "b": 7.968, "c": 4.006}, "sites": [["Mn", "2a", 0, 0, 0], ["Mn", "4j", 0, 0.2668, 0.5], ["Pd", "2b", 0.5, 0, 0], ["Pd", "4e", 0.25, 0.25, 0], ["Pd", "4h", 0.2322, 0, 0.5]], "relaxed_in": "r²SCAN", "starting_structure": "a calculated one from the Materials Project", "slab": {"atoms": 40, "thickness_A": 11.2, "surface_cell": {"a": 5.45, "b": 9.69, "gamma": 87.8}}}, "values": {"surface_energy_J_per_m2": 1.56, "work_function_eV": 4.57, "tensile_surface_stress_averaged_over_directions_N_per_m": 1.2, "outer_atoms_move_out_from_slab_middle_A": {"Pd": -0.04, "Mn": -0.02}, "moment_within_spheres_of_topmost_atoms_μB": {"Mn": 4.27}, "their_moment_within_spheres_in_the_crystal_μB": {"Mn": 4.16}}, "ground_state": {"method": "r²SCAN", "program": "dft", "energy_above_hull_meV_per_atom": 2, "magnetic_order": "ferrimagnetic"}, "run_times": {"this_property": ["The learned potential PET-OMat, first guess at the structure, which DFT may not use (8 atoms): 9 s on 4 vCPUs (AMD EPYC).", "The learned potential PET-OMat, screening and relaxations of candidate slabs, 3 runs (at most 96 atoms): from 29 s (1 face) to 3.1 min (12 faces) on 16 vCPUs, summing to 4.0 min.", "r²SCAN relaxation in a fixed cell, 4 runs (spin-polarised, cell with vacuum): from 1.9 min (16 atoms, 63 k-points, 3 steps) to 9.7 min (40 atoms, 28 k-points, 4 steps) on 16 vCPUs, summing to 24 min.", "r²SCAN single point, 8 runs (spin-polarised): from 56 s (8 atoms, 1,700 k-points) to 13 min (40 atoms, 60 k-points, cell with vacuum) on 16 vCPUs, summing to 32 min.", "Together these used 16 vCPU-hours.", "These runs were for 4 cuts of its faces together."]}}